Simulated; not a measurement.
{"formula": "BaCuZn3", "space_group": "Cmcm", "property": "plasma frequency and Fermi velocity", "method": {"name": "r²SCAN", "program": "The DFT code and BoltzTraP2 26.3.1", "known_error": "In our tests on 28 metals, its plasma frequencies missed the measured ones by 13% in the median and were mostly too high, most of all in the magnets Fe and FeSn, at 1.7 and 2.6 times the measured."}, "notes": ["BoltzTraP2 interpolated the bands from 1233 irreducible k-points. The sums over the Fermi surface are at 300 K, without spin–orbit coupling. The plasma frequency is Drude's, unscreened. All electrons are taken to have one mean free path λ, which isn't calculated. Correlations that make electrons heavier are left out."], "values": {"plasma_frequency_eV": 4.21, "rms_fermi_velocity_1e5_m_per_s": 4.79, "resistivity_times_mean_free_path_1e-16_ohm_m2": 14.4, "lowest_plasma_frequency_eV": 4.13, "highest_plasma_frequency_eV": 4.25, "resistivity_times_mean_free_path_along_best_axis_1e-16_ohm_m2": 14.0, "resistivity_times_mean_free_path_along_worst_axis_1e-16_ohm_m2": 15.2}, "structure": {"cell": {"a": 6.617, "b": 11.741, "c": 5.082}, "sites": [["Ba", "4c", 0, 0.3975, 0.25], ["Cu", "4a", 0, 0, 0], ["Zn", "4c", 0, 0.8029, 0.25], ["Zn", "8g", 0.1989, 0.1485, 0.25]], "relaxed_in": "r²SCAN", "starting_structure": "a calculated one from the Alexandria database"}, "ground_state": {"method": "r²SCAN", "program": "dft", "energy_above_hull_meV_per_atom": 79, "magnetic_order": "none"}, "notes_on_the_results": {"notes": ["The plasma frequency is 4.25 eV along b, 4.25 along a and 4.13 along c, with a root mean square of 4.21. On their own k-mesh, these sums have 0.58 states per eV and atom at the Fermi level.", "The resistivity times λ is 14.0 × 10⁻¹⁶ Ω m² along b, 14.0 along a and 15.2 along c, with a harmonic mean of 14.4."]}, "run_times": {"this_property": ["r²SCAN single point with band energies, 7 runs (10 atoms, 252 k-points): from 11 s (bands at 80 k-points) to 30 s (bands at 1,233 k-points) on 16 vCPUs (AMD EPYC), summing to 2.1 min.", "BoltzTraP2, band interpolation and Boltzmann transport, 4 runs (10 atoms, 7 bands): from 4 s (80 irreducible k-points) to 11 s (1,233 irreducible k-points) on 4 vCPUs (AMD EPYC), summing to 24 s.", "Together these used 35 vCPU-minutes."]}}